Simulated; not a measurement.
{"formula": "LiFeGe2O6", "space_group": "C2/c", "property": "band gap and magnetic moments under pressure", "method": {"name": "r²SCAN+U (U = 2.5 eV on Fe), from cells of slightly less and more volume with the shape and atoms relaxed, at 0 K", "program": "dft", "known_error": "In our tests of r²SCAN on nine mostly stiff crystals without moments, the gap's dE/d ln V was on average 1.0 eV from the measured one and its dE/dP 7 meV per GPa, though a soft crystal's error per GPa can be many times that, and those tests say nothing of a magnet's slopes."}, "notes": ["The remaining notes are on the crystal's structure and ground state.", "In our tests on oxides, the gap in r²SCAN with a U missed measured ones by 0.5 eV on average, and was about as often too wide as too narrow.", "r²SCAN+U can choose the wrong magnetic order, or give one to a crystal that really has none."], "caution": "Some of these results are doubtful; see the notes after them.", "values": {"gap_slope_with_pressure_meV_per_GPa": -0.2, "gap_slope_with_log_volume_eV": 0.02, "least_direct_gap_slope_with_log_volume_eV": 0.0, "log_moment_slope_with_log_volume": 0.06, "hydrostatic_bulk_modulus_GPa": 99.2}, "structure": {"cell": {"a": 10.215, "b": 8.601, "c": 5.544, "beta": 110.65}, "sites": [["Li", "4e", 0, 0.2249, 0.25], ["Fe", "4e", 0, 0.5951, 0.25], ["Ge", "8f", 0.2131, 0.093, 0.7458], ["O", "8f", 0.1033, 0.4084, 0.1463], ["O", "8f", 0.1413, 0.0296, 0.4217], ["O", "8f", 0.1439, 0.2773, 0.714]], "relaxed_in": "r²SCAN+U (U = 2.5 eV on Fe)", "starting_structure": "a calculated one from the Materials Project"}, "ground_state": {"method": "r²SCAN+U", "program": "dft", "energy_above_hull_meV_per_atom": 16, "band_gap_eV": 3.06, "magnetic_order": "antiferromagnetic"}, "notes_on_the_results": {"notes": ["With 2% less and more volume (steps of 0.02 in ln V), and the shape and atoms relaxed, in the same magnetic order, the pressure changes by +2.02 and −1.94 GPa, which is a bulk modulus of 99.2 GPa. Each 1% of volume changes a by 0.25%, b by 0.56% and c by 0.22%, and the angles too.", "The r²SCAN+U gap changes by −2 meV when squeezed and by −1 meV when stretched, so dE/d ln V is 0.02 eV and dE/dP is −0.2 meV per GPa. The two sides differ, so that slope is rough.", "The least direct gap changes by −2 meV when squeezed and by −2 meV when stretched, so its dE/d ln V is 0.00 eV and its dE/dP is 0.0 meV per GPa. The two sides differ, so that slope is rough.", "The integral of the spin density's size, which is 0.48 μB per atom, changes by −0.13% when squeezed and by +0.13% when stretched, so d ln m/d ln V is 0.06.", "Its elastic constants didn't settle whether the structure is mechanically stable, and these results are for it with its symmetry kept.", "A slope of under 1 eV in the volume is within the method's error, so even its sign is unsure.", "The remaining notes are on the crystal's structure and ground state.", "Another structure of this formula, a measured one (COD 9013617) in space group P2_1/c, lies 9 meV per atom below the crystal."]}, "run_times": {"this_property": ["r²SCAN+U relaxation in a fixed cell, 9 runs (40 atoms, 90 k-points, spin-polarised): from 36 s (1 step) to 1.9 min (6 steps) on 16 vCPUs (AMD EPYC), summing to 12 min.", "r²SCAN+U single point with band energies, 3 runs (40 atoms, 90 k-points, spin-polarised): from 61 s (bands at 59 k-points) to 75 s (bands at 60 k-points) on 16 vCPUs (AMD EPYC), summing to 3.4 min.", "Together these used 4.1 vCPU-hours."]}}